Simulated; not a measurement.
{"formula": "C2H2N4O12", "space_group": "P2_1/c", "property": "electric field gradients and quadrupole couplings", "method": {"name": "r²SCAN+rVV10", "program": "dft", "known_error": "In our tests on 74 crystals, 83 quadrupole couplings of various elements lay typically 10% from the measured ones, and within 25% four times in five, though small ones can be far off."}, "notes": ["The gradients are for atoms at rest. Vzz is the tensor's principal value of largest size. A coupling is the size of eQVzz/h, for the isotope's tabulated quadrupole moment Q (Stone, IAEA, INDC(NDS)-0833, 2021). A site's number counts its element's sites in the structure's order.", "Our tests had no ²H, and no ¹⁴N in a molecule. Where water or a CH₃, NH₃ or NH₄ group turns, a measured coupling is an average, and can be far smaller.", "The remaining notes are on the crystal's structure and ground state.", "In a crystal of molecules, the gap in r²SCAN+rVV10 was typically 35 to 45% narrower than by G₀W₀ in our tests."], "caution": "Some of these results are doubtful; see the notes after them.", "structure": {"cell": {"a": 7.492, "b": 7.23, "c": 8.07, "beta": 97.43}, "sites": [["C", "4e", 0.0949, 0.0273, 0.0402], ["H", "4e", 0.1925, 0.0196, 0.9511], ["N", "4e", 0.2013, 0.1543, 0.5436], ["N", "4e", 0.326, 0.6192, 0.7306], ["O", "4e", 0.0834, 0.2081, 0.1043], ["O", "4e", 0.1325, 0.5957, 0.674], ["O", "4e", 0.1902, 0.0101, 0.6136], ["O", "4e", 0.288, 0.199, 0.4358], ["O", "4e", 0.3503, 0.7197, 0.848], ["O", "4e", 0.4274, 0.5358, 0.6558]], "relaxed_in": "r²SCAN+rVV10", "starting_structure": "a measured one from the Crystallography Open Database"}, "values": {"sites": {"C": {"Vzz_1e21_V_per_m2": -4.26, "asymmetry": 0.68}, "H": {"Vzz_1e21_V_per_m2": 2.49, "asymmetry": 0.04, "isotope": "2H", "quadrupole_coupling_size_MHz": 0.172, "highest_NQR_line_MHz": 0.131}, "N1": {"Vzz_1e21_V_per_m2": 2.18, "asymmetry": 0.03, "Vzz_axis": "at 62° to its shortest bond (to O)", "isotope": "14N", "quadrupole_coupling_size_MHz": 1.08, "highest_NQR_line_MHz": 0.815}, "N2": {"Vzz_1e21_V_per_m2": 2.14, "asymmetry": 0.02, "Vzz_axis": "at 64° to its shortest bond (to O)", "isotope": "14N", "quadrupole_coupling_size_MHz": 1.06, "highest_NQR_line_MHz": 0.799}, "O1": {"Vzz_1e21_V_per_m2": 21.0, "asymmetry": 0.75, "isotope": "17O", "quadrupole_coupling_size_MHz": 13.0, "highest_NQR_line_MHz": 3.58}, "O2": {"Vzz_1e21_V_per_m2": 20.6, "asymmetry": 0.8, "isotope": "17O", "quadrupole_coupling_size_MHz": 12.7, "highest_NQR_line_MHz": 3.48}, "O3": {"Vzz_1e21_V_per_m2": -20.4, "asymmetry": 0.83, "isotope": "17O", "quadrupole_coupling_size_MHz": 12.6, "highest_NQR_line_MHz": 3.44}, "O4": {"Vzz_1e21_V_per_m2": -19.2, "asymmetry": 0.91, "isotope": "17O", "quadrupole_coupling_size_MHz": 11.9, "highest_NQR_line_MHz": 3.2}, "O5": {"Vzz_1e21_V_per_m2": -20.1, "asymmetry": 0.83, "isotope": "17O", "quadrupole_coupling_size_MHz": 12.4, "highest_NQR_line_MHz": 3.38}, "O6": {"Vzz_1e21_V_per_m2": -19.3, "asymmetry": 0.88, "isotope": "17O", "quadrupole_coupling_size_MHz": 12.0, "highest_NQR_line_MHz": 3.22}}}, "ground_state": {"method": "r²SCAN+rVV10", "program": "dft", "energy_above_hull_meV_per_atom": 375, "magnetic_order": "none"}, "notes_on_the_results": {"notes": ["By Löwdin's projections, N1's p orbital along the axis of Vzz holds 1.00 electrons, and the two across it 1.06 each on average; N2's p orbital along the axis of Vzz holds 1.00 electrons, and the two across it 1.06 each on average. These counts move charge from anions to cations, so they compare only between sites with like neighbours, and to about 0.03 electron. In our tests an imbalance of under 0.2 electron followed the gradient poorly.", "Where the asymmetry is near 1, Vzz's sign and axis say little.", "The remaining notes are on the crystal's structure and ground state.", "Its volume ends 5% smaller than in the measured structure from which it began. The calculation leaves out thermal and zero-point expansion."]}, "run_times": {"this_property": ["r²SCAN+rVV10 single point with electric field gradients (40 atoms, 90 k-points): 17 s on 16 vCPUs (AMD EPYC).", "r²SCAN+rVV10 single point (40 atoms, 90 k-points): 25 s on 16 vCPUs (AMD EPYC).", "Together these used 11 vCPU-minutes."]}}